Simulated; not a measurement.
{"step": "Ga• + H₂ → Ga–H + H", "site": "a dangling bond on Ga, backed by three N", "place": "0.7 Å into the GaN from interface 1, the Ga face, (0001), of GaN under SiO₂", "stack": "SiO₂ on the polar faces of GaN", "series": ["a molecule that passivates one dangling bond and frees an H atom (at H155, a dangling bond on Ga, backed by three N) in a stack of SiO₂ on the polar faces of GaN, by the molecule", "the step X• + H₂ → X–H + H (X is the site's own atom), at the dangling bonds in a stack of SiO₂ on the polar faces of GaN"], "model": "The clean cell has 266 atoms and is 11.5 × 11.5 Å in the plane. It repeats 12 Å of GaN and 13 Å of amorphous SiO₂, with no vacuum. In the plane the GaN has r²SCAN's lattice constant (a = 3.184 Å). The film is one small, fully bonded network of about 2.3 g/cm³, which stands in for the glass. Interface 1 has 12 Ga–O bonds to the film. Interface 2 has seven N–Si and four N–Ga bonds to the film, with four Ga atoms in the film beside it. Both faces' bonding was chosen by counting electrons, to fill every bond and to offset the crystal's polarisation. The cell has one threefold Ga atom and three threefold O atoms. The cell is one of 48 networks that were annealed by switching bonds under a model of springs, with six H atoms on chosen sorts of site. The learned potential PET-MAD relaxed the lowest, and r²SCAN chose among eight for a low energy, a clean gap, a small field in the channel and a usual density. The cell was aged until 47 anneals and pushes with PET-MAD proposed nothing that r²SCAN put 0.01 eV lower. r²SCAN then relaxed its atoms and its period. A real interface has many local structures, and this is only one.", "method": "Plane-wave PAW DFT in our DFT code, with waves that fade out about a cutoff of 510 eV and end at 561, the one k-point (¼, ¼, ¼) and 0.01 eV of Gaussian smearing. A model of springs sketched routes for this step, with its possible partners and the sides from which they meet. A learned potential followed those, and proposed 4 routes. The meta-GGA r²SCAN took a single point at each one's top, and relaxed the ends of each, with all atoms free in a fixed lattice. It ran a climbing-image nudged elastic band of five inner images on 3 of them, and the one with about the lowest top is given, with a preference for the named bonds and for low ends. The screened hybrid HSE06 then relaxed that route's ends and band again. The values in the double range-separated hybrid HISS and the long-range corrected hybrid LC-ωPBE are single points on HSE06's structures. The values in r²SCAN+rVV10 and the GGA RPBE are single points on r²SCAN's structures. The periodic images of each stage's fitted dipole are removed by this study's own model of layered dielectrics. Every functional's start, top and end were solved with a search for lower electronic states. This is one step at one site of one model, and another mechanism can be lower. The energies have no vibrations, tunnelling or temperature.", "known_errors": "Against 10 measured activation energies of H₂'s reaction with dangling bonds and of the H's loss, with zero-point terms, HSE06 was 0.35 eV off on average (16% of their size). That missed our marks, but beat predicting no change between like cases. The others' mean misses were: HISS 0.36 eV (17%), r²SCAN 0.39 eV (18%). At the Si and Ge of a channel, its barriers counted from H₂ in the gas were on average 0.33 eV too low (21%), and its energies to free an H atom 0.48 eV too high (18%). Some of the measured barriers count from H₂ dissolved in the oxide, which could move that first error by 0.1 eV (6%) either way. Those are all in Si, SiGe, SiC or SiO₂, and no other material's, passivant's or step's energy was checked. In 162 cases drawn at random, a wider search from another seed found a top over 0.1 eV lower in r²SCAN for 11, by up to 1.05 eV (65% of its barrier). In 124 cases, VASP's r²SCAN barrier on the same structures differed by 0.01 eV on average (0.9%). A site alone was relaxed once from the clean stack's structure, with no search for lower forms. ", "notes": ["In HSE06 and r²SCAN the H that is given off ends bonded to Ga136, and not as a free atom.", "In HSE06 the path passes a well of at least 0.28 eV, so it is more than one step, and only one of its tops was climbed.", "In r²SCAN another route's start, with the reactants placed otherwise, lies 0.52 eV under this one's, so the barrier from there is that much higher."], "conventions": "The reaction energy is the end's less the start's. Each is this route's own local minimum, with the reactants or the products side by side, and their lowest form can lie well under it. Atoms keep their numbers in the clean stack, but for added ones and the site's own H, which follow those, and z runs across the layers. Each near atom is given in one periodic image, so a bond may cross the cell's edge. An IAO charge is an atom's charge in our DFT code's intrinsic atomic orbitals.", "bonds_in_HSE06": {"broken": ["N122–Ga136", "H267–H268"], "formed": ["Ga136–H268", "Ga141–H267"]}, "barrier_eV": {"HSE06": 0.72, "HISS": 0.69, "LC-ωPBE": 0.62, "r²SCAN": 0.68, "r²SCAN+rVV10": 0.67, "RPBE": 0.81}, "reverse_barrier_eV": {"HSE06": 0.58, "HISS": 0.75, "LC-ωPBE": 0.69, "r²SCAN": 0.64, "r²SCAN+rVV10": 0.62, "RPBE": 0.55}, "reaction_energy_eV": {"HSE06": 0.14, "HISS": -0.07, "LC-ωPBE": -0.07, "r²SCAN": 0.04, "r²SCAN+rVV10": 0.06, "RPBE": 0.26}, "eV over the neutral dangling bond alone and H₂ in the gas": {"start": {"HSE06": 0.56, "HISS": 0.5, "LC-ωPBE": 0.53, "r²SCAN": 0.49, "r²SCAN+rVV10": 0.38, "RPBE": 0.87}, "top": {"HSE06": 1.27, "HISS": 1.19, "LC-ωPBE": 1.15, "r²SCAN": 1.17, "r²SCAN+rVV10": 1.06, "RPBE": 1.68}, "end": {"HSE06": 0.69, "HISS": 0.44, "LC-ωPBE": 0.45, "r²SCAN": 0.53, "r²SCAN+rVV10": 0.44, "RPBE": 1.13}}, "eV over the neutral passivated site alone and a free H atom": {"start": {"HSE06": -0.64, "HISS": -0.56, "LC-ωPBE": -0.47, "r²SCAN": -0.79, "r²SCAN+rVV10": -0.86, "RPBE": -0.67}, "top": {"HSE06": 0.08, "HISS": 0.13, "LC-ωPBE": 0.15, "r²SCAN": -0.12, "r²SCAN+rVV10": -0.19, "RPBE": 0.14}, "end": {"HSE06": -0.5, "HISS": -0.62, "LC-ωPBE": -0.55, "r²SCAN": -0.76, "r²SCAN+rVV10": -0.81, "RPBE": -0.4}}, "reaction_energy_between_the_separated_parts_eV": {"HSE06": 1.19, "HISS": 1.06, "LC-ωPBE": 1.0, "r²SCAN": 1.28, "r²SCAN+rVV10": 1.25, "RPBE": 1.53}, "agreement_of_the_functionals": {"spread_of_the_barrier": "0.19 eV, or 26% of HSE06's barrier", "all_give_the_reaction_energy_one_sign": false}, "paths": {"HSE06": {"distance_along_it_angstrom": [0.0, 1.16, 2.03, 2.97, 4.0, 5.33, 6.62], "uncorrected_energy_eV": [0.0, 0.14, 0.7, 0.42, 0.71, 0.6, 0.14], "lengths_angstrom": {"N122–Ga136": [1.97, 1.97, 1.96, 1.96, 1.97, 2.04, 2.78], "Ga136–H268": [3.68, 4.21, 3.98, 3.55, 3.14, 1.97, 1.55], "Ga141–H267": [2.62, 2.01, 1.57, 1.53, 1.53, 1.53, 1.53], "H267–H268": [0.75, 0.77, 1.66, 2.37, 2.87, 4.16, 4.47]}}, "r²SCAN": {"distance_along_it_angstrom": [0.0, 1.19, 2.12, 2.85, 3.91, 4.96, 5.96], "uncorrected_energy_eV": [0.0, 0.15, 0.68, 0.65, 0.59, 0.31, 0.04], "lengths_angstrom": {"N122–Ga136": [1.98, 1.98, 1.97, 1.97, 1.98, 2.17, 2.75], "Ga136–H268": [3.7, 4.24, 3.85, 3.3, 2.64, 1.66, 1.54], "Ga141–H267": [2.59, 1.96, 1.54, 1.53, 1.53, 1.53, 1.52], "H267–H268": [0.75, 0.78, 1.88, 2.64, 3.59, 4.41, 4.5]}}}, "hydrogen's_vibrations_in_r²SCAN": {"moving_atoms_with_all_others_held": ["H267", "H268"], "harmonic_modes_per_cm": {"start": [272, 307, 470, 554, 714, 4275], "top": ["282i", 431, 521, 602, 674, 1987], "end": [516, 594, 658, 687, 1972, 2108], "H₂ in the gas": [4437]}, "zero_point_energy_to_add_eV": {"barrier": {"H": -0.147, "D": -0.104}, "top_over_H₂_in_the_gas": {"H": -0.01, "D": -0.01}, "reverse_barrier": {"H": -0.144, "D": -0.102}, "reaction_energy": {"H": -0.004, "D": -0.002}}}, "rates": {"about": "Estimates as (kT/h) exp(−barrier/kT), with any zero-point term above, and with no entropy or tunnelling. They are for atoms that already lie as at that end, so the supply of a reactant isn't in them. A barrier under 0.15 eV has none, nor has a path with no top between its ends, or an end that is held or that lies over a dip. The isotope ratio is from the harmonic partition functions of the modes above. An error of 0.1 eV is a factor of 18 at 125 °C, and of 6 at 400 °C.", "forward at 125 °C": {"log10_per_second": {"HSE06": 5.7, "HISS": 6.0, "LC-ωPBE": 6.9, "r²SCAN": 6.2, "r²SCAN+rVV10": 6.3, "RPBE": 4.5}, "spread_in_decades": 2.4, "rate_over_that_with_D_for_every_moving_H": 4.6}, "forward at 400 °C": {"log10_per_second": {"HSE06": 8.9, "HISS": 9.1, "LC-ωPBE": 9.6, "r²SCAN": 9.2, "r²SCAN+rVV10": 9.2, "RPBE": 8.2}, "spread_in_decades": 1.4, "rate_over_that_with_D_for_every_moving_H": 2.8}, "reverse at 125 °C": {"log10_per_second": {"HSE06": 7.4, "HISS": 5.2, "LC-ωPBE": 6.0, "r²SCAN": 6.6, "r²SCAN+rVV10": 6.9, "RPBE": 7.8}, "spread_in_decades": 2.6, "rate_over_that_with_D_for_every_moving_H": 3.2}, "reverse at 400 °C": {"log10_per_second": {"HSE06": 9.9, "HISS": 8.6, "LC-ωPBE": 9.1, "r²SCAN": 9.4, "r²SCAN+rVV10": 9.6, "RPBE": 10.1}, "spread_in_decades": 1.5, "rate_over_that_with_D_for_every_moving_H": 2.0}}, "electrons_in_HSE06": {"gap of GaN, eV": 3.21, "start": {"iao_charges": {"H267": 0.05, "H268": 0.01, "Ga141": 0.59}, "hirshfeld_spins": {"Ga141": 0.5}, "localised orbitals over the valence edge of GaN": [{"eV": 2.36, "spin": "up", "filling": 1.0, "largest_shares": {"Ga141": 0.44, "N125": 0.08, "N123": 0.07, "N126": 0.07}}]}, "top": {"iao_charges": {"H267": -0.09, "H268": 0.1, "Ga141": 0.65}, "hirshfeld_spins": {"H268": 0.48, "N122": 0.15, "Ga148": 0.11}, "localised orbitals over the valence edge of GaN": [{"eV": 2.6, "spin": "down", "filling": 0.0, "largest_shares": {"H268": 0.48, "N122": 0.14, "Ga148": 0.07}}]}, "end": {"iao_charges": {"H267": -0.09, "H268": -0.09, "Ga141": 0.65}, "hirshfeld_spins": {"N122": 0.7}, "localised orbitals over the valence edge of GaN": [{"eV": 2.09, "spin": "down", "filling": 0.0, "largest_shares": {"N122": 0.62}}]}}, "ends_in_HSE06": {"start": [{"atom": "H267", "bonds_angstrom": {"H268": 0.748}}, {"atom": "H268", "bonds_angstrom": {"H267": 0.748}}, {"atom": "Ga141", "bonds_angstrom": {"N125": 1.957, "N123": 1.978, "N126": 1.998}, "bond_angles_degrees": [104.6, 105.3, 107.1]}], "end": [{"atom": "H267", "bonds_angstrom": {"Ga141": 1.53}}, {"atom": "H268", "bonds_angstrom": {"Ga136": 1.547}}, {"atom": "Ga141", "bonds_angstrom": {"H267": 1.53, "N125": 1.938, "N123": 1.968, "N126": 1.977}, "bond_angles_degrees": [104.2, 105.1, 108.0, 108.5, 113.7, 116.6]}]}, "near_atoms_in_HSE06_angstrom": {"start": {"H268": [0.44, 0.35, 0.44], "Ga148": [-0.93, 0.59, -1.64], "H156": [2.36, -0.45, 0.03], "N122": [0.35, -0.83, -2.04], "O152": [-1.52, 1.86, -0.22], "O242": [-1.86, 0.01, 1.68], "O226": [0.41, -0.81, 2.48], "Ga138": [2.19, -0.29, -1.48], "H267": [0.49, 1.09, 0.38], "Si201": [-2.48, 1.33, 0.99], "Si189": [-1.17, -1.06, 2.68], "Ga136": [-0.12, -2.69, -1.56], "N123": [-0.34, 2.26, -2.37], "O259": [2.29, 1.14, 2.08], "Si198": [1.94, -0.31, 2.71], "Ga141": [1.34, 2.76, -1.45], "O228": [-1.48, -2.58, 2.2], "N125": [2.67, 1.49, -2.14], "Ga149": [-1.7, 3.34, -1.58], "O153": [-1.09, -3.93, -0.07], "N129": [-1.8, -3.08, -2.36], "Si197": [3.35, 2.36, 1.87], "N121": [1.37, -3.86, -1.97], "O219": [2.48, 3.71, 1.64], "Ga143": [4.36, 2.0, -1.28], "Ga110": [2.66, 1.5, -4.07], "N126": [1.82, 4.56, -2.17], "O154": [0.89, 5.47, 0.41], "Ga142": [0.97, -5.7, -1.34]}, "top, those over 0.1 Å from the start": {"H268": [0.0, 0.0, 0.0], "H156": [2.12, -0.35, 0.04], "H267": [1.13, 2.64, 0.04], "O219": [2.58, 3.79, 1.69]}, "end, those over 0.1 Å from the start": {"H268": [0.13, -1.73, -0.21], "H156": [2.23, -0.29, 0.04], "N122": [0.48, -0.46, -2.24], "O152": [-1.4, 1.8, -0.18], "Ga138": [2.25, -0.2, -1.48], "H267": [1.15, 2.62, 0.02], "Ga136": [-0.16, -2.93, -1.14], "O153": [-1.24, -4.2, 0.03], "N129": [-1.72, -3.09, -2.27], "O219": [2.56, 3.77, 1.71]}}, "other_routes_in_r²SCAN": ["Its top lies 0.00 eV over the given one's.", "Its top lies 0.07 eV over the given one's."], "run_times": ["r²SCAN relaxation in our DFT code (266 atoms): 59 s on 16 vCPUs (AMD EPYC).", "r²SCAN single point with a search for lower states in our DFT code, 5 runs (265 to 267 atoms): 203 to 446 s each on 16 vCPUs (AMD EPYC, Intel Xeon).", "sketches of the reaction's routes from a model of springs: 3 s on 2 vCPUs (AMD EPYC).", "searches for saddles and their ends with a learned potential, and not DFT (267 atoms): 119 s on one shared H100.", "r²SCAN single point in our DFT code, 4 runs (267 atoms): 124 to 270 s each on 16 vCPUs (Intel Xeon).", "r²SCAN relaxation of a reaction's end in our DFT code, 10 runs (265 to 267 atoms): 206 to 1,576 s each on 16 vCPUs (AMD EPYC, Intel Xeon).", "r²SCAN elastic band in our DFT code, 3 runs (267 atoms): 1,735 to 2,907 s each on 32 vCPUs (Intel Xeon).", "HSE06 relaxation in our DFT code (266 atoms): 371 s on 16 vCPUs (AMD EPYC).", "HSE06 single point with a search for lower states in our DFT code, 5 runs (265 to 267 atoms): 35 to 52 s each on one H200.", "HSE06 relaxation of a reaction's end in our DFT code, 3 runs (265 to 267 atoms): 21 to 24 s each on one H200.", "HSE06 elastic band in our DFT code (267 atoms): 333 s on one H200.", "HISS single point with a search for lower states in our DFT code, 5 runs (265 to 267 atoms): 51 to 93 s each on one H200.", "RPBE single point with a search for lower states in our DFT code, 5 runs (265 to 267 atoms): 161 to 433 s each on 16 vCPUs (AMD EPYC, Intel Xeon).", "r²SCAN+rVV10 single point with a search for lower states in our DFT code, 5 runs (265 to 267 atoms): 204 to 652 s each on 16 vCPUs (AMD EPYC, Intel Xeon).", "LC-ωPBE single point with a search for lower states in our DFT code, 5 runs (265 to 267 atoms): 81 to 102 s each on one H200.", "r²SCAN displacements of hydrogen in our DFT code, 3 runs (267 atoms): 814 to 1,010 s each on 16 vCPUs (AMD EPYC, Intel Xeon)."]}